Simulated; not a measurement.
{"formula": "NbN", "space_group": "Fm-3m", "property": "the elastic constants, and the bulk, shear and Young's moduli", "method": {"name": "small strains, starting from the crystal as relaxed in SCAN", "program": "VASP 6.6.1", "run_in": "SCAN", "as_run": ["VASP strained the relaxed crystal, in SCAN."], "in_general": "The cell is strained slightly along each independent direction, its atoms are relaxed, and the elastic constants are read from the stresses, in the ground state's own method and magnetic order. The moduli are Hill's means for a dense polycrystal at 0 K. They say how a perfect crystal gives at first, and nothing of when it yields or breaks. Our DFT code, VASP or ABINIT gives the forces and stresses, and our own scripts fit the constants to them. Outside our DFT code they also relax the atoms, and they correct VASP's stress for its cutoff."}, "notes": ["VASP strained the relaxed crystal, in SCAN."], "caution": "Some of these results are doubtful; see the notes after them.", "structure": {"cell": {"a": 4.404}, "sites": [["Nb", "4a", 0, 0, 0], ["N", "4b", 0.5, 0.5, 0.5]], "relaxed_in": "SCAN", "starting_structure": "a measured one from the Crystallography Open Database"}, "values": {"bulk_modulus_in_GPa": 327, "shear_modulus_in_GPa": 134, "Young's_modulus_in_GPa": 355}, "notes_on_the_results": {"notes": ["Elastic constants in GPa (atoms relaxed under strains of about 2%): C₁₁ = 716, C₁₂ = 133, C₄₄ = 75.4.", "A polycrystal, by Hill's mean: bulk modulus 327 GPa, shear modulus 134 GPa, Young's modulus 355 GPa, Poisson's ratio 0.32. The crystal is so anisotropic that the mean is only a rough guide, since Reuss's and Voigt's bounds put the shear modulus between 107 and 162 GPa."]}, "run_times": {"this_calculation": ["The learned potential PET-OMat, finite-difference Hessian to precondition DFT's relaxation, 2 runs (2 atoms): 1 s each on 4 vCPUs (AMD EPYC).", "VASP, SCAN relaxation in a fixed cell for the elastic constants, 2 runs (2 atoms, 26×26×26 k-mesh, 1 step): 4.0 to 4.2 min each on 16 vCPUs (Intel Xeon).", "Together these used 2.2 vCPU-hours."]}}